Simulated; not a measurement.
{"formula": "K5AmMo4O16", "space_group": "P2/m", "property": "electric field gradients and quadrupole couplings", "method": {"name": "r²SCAN", "program": "dft", "known_error": "In our tests on 74 crystals, none a known magnet or with a U, 83 quadrupole couplings lay typically 10% from the measured ones, but small ones can be far off, and in four salts with nearly degenerate d orbitals Fe's Mössbauer splittings were mostly 1.6 to 3 times too large."}, "notes": ["The gradients are for atoms at rest. Vzz is the tensor's principal value of largest size. A coupling is the size of eQVzz/h, for the isotope's tabulated quadrupole moment Q (Stone, IAEA, INDC(NDS)-0833, 2021). A site's number counts its element's sites in the structure's order.", "Spin–orbit coupling is left out, which can move the gradients at and beside Am. In our tests it moved some heavy elements' by next to nothing, and Bi's in Bi₂Se₃ by over half.", "The gradients are those of the magnetic state, whose order, uneven filling of the orbitals or slight distortion can give a site a gradient or an asymmetry that the structure's symmetry forbids. Where it makes a site's atoms differ, the largest is given. An NQR line leaves out the hyperfine field of that order, which would split it.", "The remaining notes are on the crystal's structure and ground state.", "Nearly all the compounds of Am from which the hull is built are copies of like elements' compounds, so a missing competing phase is likelier than usual.", "A partly filled 5f shell has several states in r²SCAN, and a calculation can end in one that is up to 0.1 eV per atom above the lowest, with another gap and another ranking of the magnetic orders. In our tests against measurement, r²SCAN bound trivalent americium too weakly, by about 0.8 eV for each Am atom, and tetravalent by 0.4. So it can make americium divalent where it really isn't.", "The ground state's moments on americium are the spins alone, without the orbital moments that spin–orbit coupling brings. In trivalent americium, the usual kind, the orbital moment cancels the spin, so americium may really have no moment.", "r²SCAN puts the filled 5f levels of americium too high and the empty ones too low, so the real gap may be much wider than r²SCAN's, as it was by 1.5 to 2 eV in our tests of three dioxides.", "With spin–orbit coupling a gap in r²SCAN is usually too narrow, so it needn't be nearer the real one than the gap without.", "r²SCAN can choose the wrong magnetic order, or give one to a crystal that really has none."], "caution": "Some of these results are doubtful; see the notes after them.", "structure": {"cell": {"a": 7.803, "b": 6.101, "c": 9.555, "beta": 106.64}, "sites": [["K", "1a", 0, 0, 0], ["K", "2m", 0.4164, 0, 0.8115], ["K", "2n", 0.1493, 0.5, 0.7088], ["Am", "1h", 0.5, 0.5, 0.5], ["Mo", "2m", 0.1907, 0, 0.4084], ["Mo", "2n", 0.2865, 0.5, 0.0946], ["O", "2m", 0.0432, 0, 0.6621], ["O", "2m", 0.2798, 0, 0.2618], ["O", "2n", 0.1001, 0.5, 0.1615], ["O", "2n", 0.4837, 0.5, 0.2532], ["O", "4o", 0.2761, 0.2429, 0.512], ["O", "4o", 0.2867, 0.2683, 0.9855]], "relaxed_in": "r²SCAN", "starting_structure": "a guess, made by putting other elements into another crystal's structure, with its cell estimated from like compounds, by learned potentials and a fit to DFT's volumes"}, "values": {"sites": {"K1": {"Vzz_1e21_V_per_m2": -2.82, "asymmetry": 0.16, "Vzz_axis": "at 39° to its shortest bond (to O)", "isotope": "39K", "quadrupole_coupling_size_MHz": 4.11, "highest_NQR_line_MHz": 2.06}, "K2": {"Vzz_1e21_V_per_m2": -2.45, "asymmetry": 0.07, "Vzz_axis": "towards a neighbouring O", "isotope": "39K", "quadrupole_coupling_size_MHz": 3.57, "highest_NQR_line_MHz": 1.79}, "K3": {"Vzz_1e21_V_per_m2": -3.24, "asymmetry": 0.24, "Vzz_axis": "towards a neighbouring O", "isotope": "39K", "quadrupole_coupling_size_MHz": 4.72, "highest_NQR_line_MHz": 2.38}, "Am": {"Vzz_1e21_V_per_m2": null}, "Mo1": {"Vzz_1e21_V_per_m2": 6.12, "asymmetry": 0.51, "isotope": "95Mo", "quadrupole_coupling_size_MHz": 3.26, "highest_NQR_line_MHz": 0.933}, "Mo2": {"Vzz_1e21_V_per_m2": -3.29, "asymmetry": 0.5, "isotope": "95Mo", "quadrupole_coupling_size_MHz": 1.75, "highest_NQR_line_MHz": 0.503}, "O1": {"Vzz_1e21_V_per_m2": -1.33, "asymmetry": 0.74, "isotope": "17O", "quadrupole_coupling_size_MHz": 0.821, "highest_NQR_line_MHz": 0.227}, "O2": {"Vzz_1e21_V_per_m2": -1.26, "asymmetry": 0.17, "isotope": "17O", "quadrupole_coupling_size_MHz": 0.778, "highest_NQR_line_MHz": 0.232}, "O3": {"Vzz_1e21_V_per_m2": 1.31, "asymmetry": 0.98, "isotope": "17O", "quadrupole_coupling_size_MHz": 0.808, "highest_NQR_line_MHz": 0.215}, "O4": {"Vzz_1e21_V_per_m2": 2.77, "asymmetry": 0.06, "isotope": "17O", "quadrupole_coupling_size_MHz": 1.72, "highest_NQR_line_MHz": 0.515}, "O5": {"Vzz_1e21_V_per_m2": 2.3, "asymmetry": 0.58, "isotope": "17O", "quadrupole_coupling_size_MHz": 1.42, "highest_NQR_line_MHz": 0.404}, "O6": {"Vzz_1e21_V_per_m2": -1.76, "asymmetry": 0.73, "isotope": "17O", "quadrupole_coupling_size_MHz": 1.09, "highest_NQR_line_MHz": 0.301}}}, "ground_state": {"method": "r²SCAN", "program": "dft", "energy_above_hull_meV_per_atom": 0, "magnetic_order": "ferromagnetic", "kind_of_order_is_decided_in_this_method": false}, "notes_on_the_results": {"notes": ["In 10²¹ V/m², Vzz comes out as −48.3 (asymmetry 0.59) at Am. That isn't given as a value, since the f shell may be partly filled, and this calculation can't be relied on for which of its orbitals are filled.", "Where the asymmetry is near 1, Vzz's sign and axis say little.", "The remaining notes are on the crystal's structure and ground state.", "The magnetic order is undecided, since the lowest states are too close to rank with confidence.", "The gap depends on the order: in r²SCAN and on the same k-points, another state, with opposed spins and no net moment, has a gap that is 0.07 eV wider."]}, "run_times": {"this_property": ["r²SCAN single point with electric field gradients (26 atoms, 90 k-points, spin-polarised): 86 s on 16 vCPUs (Intel Xeon)."]}}